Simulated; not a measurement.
{"material": "amorphous Hf₄₉Y₃₃Si₁₈ oxide", "family": "amorphous high-κ oxides", "design": {"base": "Hf", "second": "Si", "second_percent": 18, "third": "Y", "third_percent": 33, "fourth": null, "fourth_percent": 0, "nitrogen": 0}, "nominal_atomic_percent": {"Hf": 17.28, "O": 64.73, "Si": 6.35, "Y": 11.64}, "method": "One cell of this glass, which learned potentials quenched from the melt and DFT then relaxed. One cell's values scatter about the glass's. Springs kept the hot anions from pairing. So fast a quench leaves more disorder than a real glass has, and the composition may really crystallise or unmix. VASP then calculated the cells in r²SCAN+rVV10 at one k-point, without spin. A cell counts as relaxed if no force is over 0.15 eV/Å. A learned potential proposes how the ions follow a strain or a field, and directions in which it slides are pinned. That can leave one cell's modulus a fifth too high. The moduli are Voigt's averages, an upper bound. Neighbours are counted within 1.32 times the cation's usual distance to its three nearest anions, and their means are over the cations. The mean bond length averages each kind of bond's median. The formation energy is from the elements' crystals and molecules, whose runs had their own cutoff and k-meshes, with no correction. The electrons' responses are plain r²SCAN's. The spectrum is of independent electrons on a finer mesh, with the empty bands raised by HSE06's shift. Tauc's line is fitted where α is 30,000 to 200,000 per cm, and no gap is given where it ends well below the cells' lowest transitions. The index is at 633 nm, from ε∞ in a finite field, with that spectrum's dispersion.", "check_against_measurements": {"summary": "Against measurements on dense films and bulk glasses of oxides and oxynitrides, this method's mean error, and its root-mean-square error in a change, were: density 1% low and 5% (45 cases); Young's modulus 18% low and 21% (29 cases); index 1% high and 3% (34 cases); dielectric constant κ 3% low and 37% (76 cases); Tauc gap 13% low and 23% (31 cases, and 1 with no value). Over amorphous materials of all sorts, they were 1% high and 2% for 50 bond lengths, and 1% high and 13% for 53 coordination numbers. No formation energy or thermal conductivity was compared.", "properties": {"density": {"bar": "met", "least_change_taken_as_resolved": "12%"}, "Young's modulus": {"bar": "missed, with an error in a change of 21% (23% among films), against a bar of 11% and 64% for predicting no change", "least_change_taken_as_resolved": "26%"}, "refractive index": {"bar": "missed, with an error in a change of 4.1% among films, against a bar of 3.5% and 19% for predicting no change", "least_change_taken_as_resolved": "7%"}, "dielectric constant κ": {"bar": "missed, with an error in a change of 37% (45% among films), against a bar of 15% and 90% for predicting no change", "least_change_taken_as_resolved": "57%"}, "Tauc gap": {"bar": "missed, with an error in a change of 23%, against a bar of 9% and 39% for predicting no change", "least_change_taken_as_resolved": "26%"}, "mean bond length": {"bar": "missed, with an error in a change of 2.7% among films, against a bar of 2% and 22% for predicting no change", "least_change_taken_as_resolved": "4%"}, "mean coordination number": {"bar": "missed, with an error in a change of 13% (15% among films), against a bar of 10% and 69% for predicting no change", "least_change_taken_as_resolved": "17%"}}}, "atoms_in_the_cell": {"Hf": 18, "O": 66, "Si": 6, "Y": 12}, "density_g_per_cm3": 6.87, "youngs_modulus_gpa": 111.851, "mean_coordination": 5.944, "mean_bond_length_angstrom": 2.125, "formation_energy_ev_per_atom": -3.657, "static_dielectric_constant": 17.008, "refractive_index": 1.955, "tauc_gap_ev": 5.747, "bulk_modulus_gpa": 104.848, "shear_modulus_gpa": 42.297, "electronic_dielectric_constant": 3.723, "hse06_gap_between_levels_at_gamma_ev": 5.677, "failures": [], "structure_from_the_learned_potential": {"cubic_cell_side_angstrom": 11.01, "positions_angstrom": {"Hf": [[3.809, 7.484, 4.891], [7.106, 7.712, 6.035], [0.437, 0.176, 1.802], [1.737, 7.608, 7.928], [7.934, 0.476, 7.018], [2.183, 4.103, 5.937], [9.918, 0.945, 9.907], [5.191, 1.888, 5.254], [10.284, 6.234, 5.976], [8.069, 9.684, 0.783], [4.413, 5.823, 8.357], [1.22, 5.848, 3.319], [4.107, 2.488, 8.72], [8.34, 2.123, 2.052], [2.586, 8.452, 1.874], [5.1, 7.93, 0.111], [7.871, 4.039, 5.545], [2.778, 2.844, 2.751]], "O": [[8.049, 5.967, 5.122], [4.264, 0.646, 3.747], [6.556, 10.744, 10.847], [9.762, 4.155, 6.227], [1.262, 9.481, 0.726], [6.715, 5.215, 2.328], [6.228, 10.973, 8.07], [5.966, 3.796, 4.581], [9.929, 10.321, 0.218], [6.095, 6.614, 7.573], [1.098, 2.211, 6.494], [11.004, 2.463, 8.878], [3.728, 6.907, 1.093], [1.789, 4.394, 1.979], [5.309, 8.566, 5.892], [6.416, 2.399, 1.625], [8.546, 2.17, 8.456], [2.115, 7.663, 3.696], [9.415, 6.273, 1.065], [5.296, 6.323, 4.256], [0.801, 4.103, 4.476], [9.497, 3.731, 1.588], [7.345, 10.984, 2.269], [2.879, 6.616, 9.368], [10.429, 6.465, 3.994], [2.344, 1.626, 8.782], [3.812, 4.092, 7.397], [8.562, 2.925, 4.062], [8.597, 8.289, 10.073], [0.837, 5.397, 7.191], [4.405, 0.544, 9.707], [2.618, 9.355, 8.33], [7.502, 8.341, 4.198], [0.428, 0.035, 8.342], [0.032, 4.86, 10.524], [6.056, 3.008, 9.329], [8.111, 9.408, 6.549], [0.261, 7.945, 6.543], [3.432, 6.969, 6.887], [2.741, 5.624, 4.773], [3.761, 4.052, 10.055], [8.558, 4.691, 10.197], [2.059, 10.329, 2.918], [3.707, 1.996, 1.255], [4.299, 1.374, 6.911], [9.235, 8.814, 2.196], [8.696, 1.648, 0.192], [0.325, 7.876, 9.317], [3.0, 9.841, 5.417], [4.37, 4.337, 2.515], [9.786, 0.738, 2.879], [6.803, 2.508, 6.736], [7.717, 4.548, 7.791], [8.935, 6.941, 7.392], [4.19, 9.024, 3.285], [0.77, 1.044, 0.09], [5.287, 8.991, 9.318], [3.375, 2.902, 4.743], [6.636, 0.448, 5.241], [8.839, 10.757, 8.711], [9.435, 0.654, 5.728], [5.617, 6.12, 10.154], [1.155, 6.907, 1.457], [3.934, 9.596, 0.627], [6.731, 8.129, 1.143], [1.144, 1.716, 2.98]], "Si": [[5.55, 4.946, 3.438], [9.654, 4.816, 0.42], [3.349, 10.29, 3.924], [0.955, 1.523, 7.953], [5.708, 10.559, 9.523], [7.243, 3.083, 8.257]], "Y": [[7.617, 6.498, 9.225], [8.255, 6.842, 2.859], [2.294, 10.668, 10.079], [2.133, 5.37, 0.051], [10.577, 8.031, 0.344], [5.516, 4.054, 0.582], [10.627, 2.189, 4.62], [5.221, 0.478, 1.563], [10.063, 4.275, 8.466], [8.348, 10.305, 4.115], [9.809, 8.955, 8.086], [4.316, 10.027, 7.121]]}}, "structure_relaxed_by_dft": {"cubic_cell_side_angstrom": 10.999, "positions_angstrom": {"Hf": [[3.805, 7.483, 4.886], [7.097, 7.706, 6.026], [0.431, 0.192, 1.796], [1.735, 7.588, 7.926], [7.929, 0.487, 7.014], [2.187, 4.104, 5.933], [9.896, 0.949, 9.89], [5.187, 1.899, 5.25], [10.273, 6.22, 5.965], [8.058, 9.662, 0.777], [4.407, 5.816, 8.338], [1.218, 5.846, 3.316], [4.095, 2.475, 8.713], [8.322, 2.109, 2.065], [2.58, 8.441, 1.867], [5.092, 7.907, 0.11], [7.859, 4.036, 5.554], [2.788, 2.837, 2.74]], "O": [[8.059, 5.964, 5.133], [4.261, 0.654, 3.749], [6.565, 10.742, 10.826], [9.756, 4.137, 6.22], [1.251, 9.482, 0.732], [6.717, 5.21, 2.319], [6.226, 10.949, 8.046], [5.963, 3.802, 4.58], [9.915, 10.324, 0.216], [6.094, 6.599, 7.557], [1.117, 2.204, 6.477], [10.988, 2.462, 8.849], [3.722, 6.888, 1.099], [1.792, 4.388, 1.982], [5.302, 8.558, 5.89], [6.394, 2.395, 1.629], [8.533, 2.156, 8.444], [2.112, 7.661, 3.694], [9.395, 6.273, 1.058], [5.295, 6.321, 4.249], [0.782, 4.131, 4.49], [9.492, 3.73, 1.614], [7.345, 10.991, 2.258], [2.886, 6.612, 9.367], [10.413, 6.469, 3.985], [2.339, 1.608, 8.774], [3.803, 4.084, 7.381], [8.537, 2.916, 4.066], [8.583, 8.298, 10.07], [0.841, 5.389, 7.204], [4.404, 0.527, 9.679], [2.613, 9.34, 8.325], [7.471, 8.336, 4.185], [0.416, 0.026, 8.335], [0.024, 4.855, 10.519], [6.047, 2.987, 9.33], [8.111, 9.393, 6.532], [0.271, 7.92, 6.527], [3.428, 6.959, 6.88], [2.742, 5.622, 4.769], [3.76, 4.051, 10.034], [8.531, 4.673, 10.202], [2.061, 10.33, 2.905], [3.687, 1.967, 1.235], [4.302, 1.382, 6.907], [9.231, 8.812, 2.194], [8.695, 1.682, 0.192], [0.325, 7.867, 9.312], [2.99, 9.821, 5.407], [4.369, 4.321, 2.505], [9.77, 0.745, 2.878], [6.786, 2.515, 6.734], [7.714, 4.545, 7.789], [8.947, 6.914, 7.41], [4.189, 9.018, 3.277], [0.764, 1.061, 0.087], [5.298, 8.961, 9.311], [3.372, 2.903, 4.735], [6.632, 0.458, 5.232], [8.821, 10.737, 8.7], [9.436, 0.654, 5.731], [5.608, 6.104, 10.136], [1.155, 6.904, 1.456], [3.929, 9.571, 0.613], [6.722, 8.112, 1.143], [1.142, 1.726, 2.981]], "Si": [[5.546, 4.941, 3.428], [9.636, 4.806, 0.432], [3.346, 10.288, 3.917], [0.952, 1.514, 7.936], [5.714, 10.536, 9.505], [7.235, 3.08, 8.258]], "Y": [[7.611, 6.493, 9.227], [8.25, 6.836, 2.864], [2.288, 10.654, 10.074], [2.132, 5.358, 0.056], [10.564, 8.028, 0.345], [5.528, 4.056, 0.562], [10.613, 2.194, 4.612], [5.221, 0.473, 1.558], [10.065, 4.288, 8.459], [8.329, 10.298, 4.116], [9.808, 8.948, 8.065], [4.296, 10.021, 7.118]]}}, "run_times": ["melt and quench on the learned potential PET-MAD-S 1.6 (with VASP's single points, to correct its pressure), 6 runs (97 to 102 atoms): 5,655 to 8,116 s each on 4 vCPUs (AMD EPYC, Intel Xeon).", "r²SCAN+rVV10 relaxation in VASP, 6 runs (97 to 102 atoms): 188 to 2,123 s each on 16 vCPUs (AMD EPYC, Intel Xeon).", "r²SCAN response to a field in VASP, 4 runs (99 to 102 atoms): 916 to 2,079 s each on 16 vCPUs (AMD EPYC, Intel Xeon).", "r²SCAN+rVV10 force constants in VASP, 4 runs (99 to 102 atoms): 321 to 759 s each on 16 vCPUs (AMD EPYC).", "r²SCAN+rVV10 elastic constants in VASP, 6 runs (97 to 102 atoms): 712 to 1,337 s each on 16 vCPUs (AMD EPYC, Intel Xeon).", "HSE06 levels in VASP, 4 runs (99 to 102 atoms): 184 to 348 s each on 16 vCPUs (AMD EPYC, Intel Xeon).", "r²SCAN optical spectrum in VASP, 4 runs (99 to 102 atoms): 775 to 1,238 s each on 16 vCPUs (AMD EPYC)."]}